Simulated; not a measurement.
{"formula": "FeCo4Pt5", "space_group": "Pmmm", "property": "plasma frequency and Fermi velocity", "method": {"name": "r²SCAN", "program": "The DFT code and BoltzTraP2 26.3.1", "known_error": "In our tests on 28 metals, its plasma frequencies missed the measured ones by 13% in the median and were mostly too high, most of all in the magnets Fe and FeSn, at 1.7 and 2.6 times the measured."}, "notes": ["BoltzTraP2 interpolated the bands from 1768 irreducible k-points. The sums over the Fermi surface are at 300 K, without spin–orbit coupling. The plasma frequency is Drude's, unscreened. All electrons are taken to have one mean free path λ, which isn't calculated. Correlations that make electrons heavier are left out.", "These are the figures of the magnetic order that is given, and can change much with that order.", "The remaining notes are on the crystal's structure and ground state.", "r²SCAN puts the magnetic metals Cr, Fe and Co too low in energy beside many of their compounds, so one that has been made can seem unstable, most of all where that element is among its competing phases.", "r²SCAN can give a metal moments that are too large, or that the real one lacks, and can choose the wrong order."], "values": {"plasma_frequency_eV": 6.25, "rms_fermi_velocity_1e5_m_per_s": 5.68, "resistivity_times_mean_free_path_1e-16_ohm_m2": 9.32, "lowest_plasma_frequency_eV": 5.86, "highest_plasma_frequency_eV": 6.82, "resistivity_times_mean_free_path_along_best_axis_1e-16_ohm_m2": 7.03, "resistivity_times_mean_free_path_along_worst_axis_1e-16_ohm_m2": 11.9, "spin_polarisation_of_current_percent": 58}, "structure": {"cell": {"a": 2.689, "b": 3.722, "c": 13.463}, "sites": [["Fe", "1a", 0, 0, 0], ["Co", "2q", 0, 0, 0.2033], ["Co", "2q", 0, 0, 0.4024], ["Pt", "1h", 0.5, 0.5, 0.5], ["Pt", "2t", 0.5, 0.5, 0.1017], ["Pt", "2t", 0.5, 0.5, 0.3009]], "relaxed_in": "r²SCAN", "starting_structure": "a calculated one from the Alexandria database"}, "ground_state": {"method": "r²SCAN", "program": "dft", "energy_above_hull_meV_per_atom": 19, "magnetic_order": "ferromagnetic"}, "notes_on_the_results": {"notes": ["The plasma frequency is 6.82 eV along a, 6.02 along c and 5.86 along b, with a root mean square of 6.25.", "The resistivity times λ is 7.03 × 10⁻¹⁶ Ω m² along a, 10.5 along b and 11.9 along c, with a harmonic mean of 9.32.", "The mean plasma frequency is 5.56 eV for the majority spin and 2.86 eV for the minority spin, which add in squares. In these sums the two spins have 0.14 and 0.48 states per eV and atom, with root-mean-square velocities of 10.6 and 2.95 × 10⁵ m/s. With one relaxation time, the current's spin polarisation is 58%, in favour of the majority spin."]}, "run_times": {"this_property": ["r²SCAN single point with band energies, 12 runs (10 atoms, 672 k-points, spin-polarised): from 23 s (bands at 353 k-points) to 1.9 min (bands at 337 k-points) on 16 vCPUs, summing to 8.4 min.", "BoltzTraP2, band interpolation and Boltzmann transport, 4 runs (10 atoms): from 56 s (30 bands, 120 irreducible k-points) to 78 s (30 bands, 1,768 irreducible k-points) on 4 vCPUs (AMD EPYC), summing to 4.2 min.", "Together these used 2.5 vCPU-hours."]}}